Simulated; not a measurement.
{"formula": "CrVF5", "space_group": "C2/c", "property": "magnetic ordering temperature, exchange couplings and magnons", "method": {"name": "r²SCAN+U (U = 1 eV on Cr and 1 eV on V) fit to collinear orders' energies, with a classical Monte Carlo", "program": "The DFT code and UppASD 6.0.2", "known_error": "On oxides and fluorides with a U it was mostly too low, and came within a quarter of the measured ordering temperature for 7 of 9 in our first test but only 1 of 11 in a second, where it gave 0.1 to 2 times the measured one, and it was far too high for a ferromagnetic iodide."}, "notes": ["The couplings are from the energies of collinear orders, with the relaxed crystal held. 13 runs were made, in cells of up to 28 atoms. The k-meshes have 60 to 100 points.", "The magnons are from linear spin-wave theory without anisotropy.", "The Curie–Weiss temperature is much rougher than an ordering temperature, and can have the wrong sign where couplings compete.", "A coupling's neighbours are the number of such pairs that an atom of its first site has, on average.", "With a U the couplings and magnons may still be too strong. Classical spins order too low, which can hide that in the temperature.", "The remaining notes are on the crystal's structure and ground state.", "In our tests on five chlorides and bromides, the gap in r²SCAN with a U was up to 1.5 eV too narrow. We have tested no fluoride, whose gap may be several eV too narrow.", "r²SCAN+U can choose the wrong magnetic order, or give one to a crystal that really has none."], "caution": "The crystal's structure or ground state is in some doubt; see the notes after the results.", "values": {"neel_temperature_K": 51, "mean_field_temperature_K": 75, "curie_weiss_temperature_K": 17, "model_keeps_the_order": true, "magnon_bandwidth_meV": 28, "fastest_magnon_speed_km_per_s": 3.1, "slowest_magnon_speed_km_per_s": 1.3, "mean_spins_with_what_they_induce_μB": {"Cr": 4.0, "V": 2.0}, "chief_couplings": [{"pair": "Cr–V", "distance_Å": 3.46, "neighbours": 2, "spins": "parallel", "J_meV": 3.63}, {"pair": "Cr–V", "distance_Å": 3.85, "neighbours": 2, "spins": "opposed", "J_meV": -3.3}, {"pair": "Cr–V", "distance_Å": 3.89, "neighbours": 2, "spins": "parallel", "J_meV": 3.7}, {"pair": "V–V", "distance_Å": 3.77, "neighbours": 2, "spins": "parallel", "J_meV": -0.93}, {"pair": "Cr–Cr", "distance_Å": 3.81, "neighbours": 2, "spins": "parallel", "J_meV": -0.99}]}, "measured": ["Measured: Curie-Weiss temperature -51 K (magnetic susceptibility).", "Measured: Curie-Weiss temperature -95 K."], "structure": {"cell": {"a": 8.603, "b": 6.305, "c": 7.544, "beta": 116.8}, "sites": [["Cr", "4e", 0, 0.4599, 0.25], ["V", "4a", 0, 0, 0], ["F", "4e", 0, 0.1135, 0.25], ["F", "8f", 0.0255, 0.2925, 0.9555], ["F", "8f", 0.2466, 0.0388, 0.6367]], "relaxed_in": "r²SCAN+U (U = 1 eV on Cr and 1 eV on V)", "starting_structure": "a calculated one from the Alexandria database"}, "ground_state": {"method": "r²SCAN+U", "program": "dft", "energy_above_hull_meV_per_atom": 68, "magnetic_order": "antiferromagnetic"}, "notes_on_the_results": {"notes": ["They are fitted to E = −Σ J e·e over pairs of unit vectors, so a positive J favours parallel spins. There are 7 couplings, out to 5.3 Å, which take in those of longer bonds. Of the couplings, 2 are too small to tell from none, and taken as none. The fit misses the energies by 0.10 meV per spin, where those energies span 21 meV per spin.", "All of one atom's couplings add up to: Cr +19.3, V +19.4 meV. In such a sum each counts as positive where it favours this order. In the model, parallel spins lie 6.6 meV per spin above this order, with the structure held.", "In the model this order is stable against every small turn, so no spiral, canting or other order lies lower.", "With the same couplings, quantum spins that all had one S would have mean-field and Curie–Weiss temperatures (S + 1)/S times as large as these classical ones. But the model's moments differ in size, and if the real spins do too, no such factor holds.", "The remaining notes are on the crystal's structure and ground state.", "Another structure of this formula, one built by analogy in space group C2/c too but with its atoms arranged differently, lies 12 meV per atom below the crystal."]}, "run_times": {"this_property": ["r²SCAN+U single point, 11 runs (spin-polarised): from 13 s (14 atoms, 100 k-points) to 37 s (28 atoms, 60 k-points) on 16 vCPUs (AMD EPYC), summing to 4.2 min.", "r²SCAN+U single point, 2 runs (14 atoms, 100 k-points, spin-polarised): 22 to 23 s each on 4 vCPUs (AMD EPYC).", "UppASD, classical Heisenberg Monte Carlo temperature scan with the model's ground state and spin waves (8 spins and 32 couplings per cell, supercells of some thousands of spins): 19 s on 16 vCPUs (Intel Xeon).", "Together these used 76 vCPU-minutes."]}}